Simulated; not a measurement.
{"material": "ZrAl₃ on InAlP₂(110)", "family": "metallic compounds on III–V and II–VI semiconductors", "design": {"semiconductor": "InAlP2", "face": "(110)", "contact": "ZrAl3"}, "name": "ZrAl₃ on InAlP₂(110)", "semiconductor": "InAlP2", "semiconductor_face": "(110)", "contact": "ZrAl3", "contact_structure": "relaxed from COD 2100751", "contact_space_group": "I4/mmm", "spin": "none, so any magnetic order is left out", "terminating_element": null, "segregated_element": null, "method": "Periodic cells of alternating semiconductor and contact, each with two interfaces and its own orientation of the contact, which takes the strain. The learned potential PET-MAD chose each cell's endings and arrangement. Our DFT code then relaxed all but the semiconductor's middle in r²SCAN (PAW, 480 eV). A barrier joins r²SCAN's Fermi level to the bulk's HSE06 band edges through the electrostatic potential in that middle, with spin–orbit coupling in the valence edge. It and the interface energy are means of the cell's two interfaces. The interface energy is against the bulk semiconductor and the strained contact, whose strain energy is the learned potential's, at the chemical potentials given, which are in the middle of any range that is left free, and against the pure element for any added atoms. That with no reservoir has each cell at the potentials that favour it least, of those that the two crystals allow with the difference between the two mixed elements held as given. A relaxation has settled once its forces are under 0.12 eV/Å and the next step promises under 0.03 eV, or once they are under 0.35 eV/Å and two steps have gained under 0.03 eV.", "check_against_measurements": {"summary": "This method failed its comparison with measurements on such contacts. Against 47 published barriers of cleanly laid contacts on III–V crystals, nearly all pure metals and two on an antimony-covered face, it was 0.30 eV off (root mean square), and 0.19 eV too low on average. The difference between two contacts on one crystal was 0.22 eV off, which is worse than the 0.17 eV of predicting none, though the difference between two semiconductors under one metal did beat that. These compounds, the ordered alloys and interface energies are unchecked. So these values are this method's, and aren't known to be a real contact's.", "properties": {}}, "notes": ["every interface is clean and at 0 K; the search lets the outer 3 to 4 Å of each crystal mix, which for a reactive metal can take up most or all of the contact, as that may be only 11 Å thick", "the search is short and can miss the lowest arrangement, and the barriers have no image lowering or band bending", "the k-mesh is shifted to leave out the zone's centre, so states at a band's very edge aren't sampled; a negative barrier means that the Fermi level lies in the band, and its size is rough", "VASP supplied the band edges' small steps from the k-mesh to the true extrema, and the spin–orbit shift", "the two mixed elements' chemical potentials differ as the energies of formation of InP and AlP do, or as nearly as the contact allows", "InAlP₂ is an ordered crystal, which stands for the alloy with equal parts"], "caution": "Some of these results are doubtful; see the notes after them.", "electron_barrier_eV": 0.79, "hole_barrier_eV": 1.45, "hse06_band_gap_eV": 2.23, "interface_energy_J_per_m2": 0.58, "interface_energy_with_no_reservoir_J_per_m2": 0.58, "values_are": "means over the cells", "cells_without_a_result": 0, "barrier_standard_error_eV": 0.08, "barrier_standard_error_is": "from the 0.14 eV by which such a contact's cells usually scatter", "chemical_potentials_against_the_elements_eV": {"In": 0.0, "Al": -0.71, "P": -0.74, "Zr": 0.0}, "cells": [{"contact_face": "(001)", "contact_strains_percent": [0.3, -5.1], "area_angstrom2": 91.3, "formula": "Al100In25P51Zr32", "electron_barrier_eV": 0.78, "hole_barrier_eV": 1.45, "interface_energy_J_per_m2": 0.54, "k_mesh": [4, 2, 1], "largest_force_eV_per_angstrom": 0.091, "relaxation_settled": true, "thickest_mixed_layer_angstrom": 1.2, "contact_atoms": 108, "contact_atoms_over_3.6_angstrom_from_the_semiconductors": 85, "structure_from_the_learned_potential": {"lattice_angstrom": [[8.024, 0.0, 0.0], [0.0, 11.384, 0.0], [2.145, -1.721, 45.408]], "species": ["Al", "Al", "Al", "Al", "Al", "Al", "Al", "Al", "Al", "Al", "Al", "Al", "Al", "Al", "Al", "Zr", "Al", "Zr", "Zr", "Zr", "Zr", "Zr", "P", "P", "P", "In", "Zr", "P", "P", "P", "P", "Al", "Al", "Al", "Al", "In", "P", "In", "In", "In", "P", "P", "P", "Al", "P", "Al", "P", "Al", "P", "Al", "P", "In", "In", "In", "In", "P", "P", "P", "P", "Al", "P", "Al", "P", "Al", "P", "Al", "P", "In", "In", "In", "In", "P", "P", "P", "P", "Al", "P", "Al", "P", "Al", "P", "Al", "P", "In", "In", "In", "In", "P", "P", "P", "P", "Al", "P", "Al", "P", "Al", "P", "Al", "P", "P", "P", "P", "P", "In", "In", "In", "In", "Al", "Al", "P", "P", "Al", "Al", "P", "P", "P", "P", "In", "In", "Zr", "P", "P", "In", "In", "Zr", "Zr", "Zr", "Zr", "Zr", "Zr", "Al", "Al", "Al", "Al", "Al", "Al", "Al", "Al", "Al", "Al", "Al", "Al", "Al", "Al", "Al", "Al", "Al", "Al", "Al", "Al", "Al", "Al", "Al", "Al", "Zr", "Zr", "Zr", "Zr", "Zr", "Zr", "Al", "Al", "Al", "Al", "Al", "Al", "Al", "Al", "Al", "Al", "Al", "Al", "Zr", "Zr", "Zr", "Zr", "Zr", "Zr", "Al", "Al", "Al", "Al", "Al", "Al", "Al", "Al", "Al", "Al", "Al", "Al", "Al", "Al", "Al", "Al", "Al", "Al", "Al", "Al", "Al", "Al", "Al", "Al", "Zr", "Zr", "Zr", "Zr", "Zr", "Zr"], "cartesian_positions_angstrom": [[7.836, 9.844, -15.532], [7.866, 5.986, -15.519], [3.866, 9.823, -15.469], [1.866, 7.775, -15.446], [1.894, 0.447, -15.423], [5.838, 7.797, -15.424], [7.87, 2.118, -15.392], [5.826, 0.425, -15.38], [5.82, 4.067, -15.367], [1.905, 4.064, -15.366], [3.861, 5.884, -15.36], [3.866, 2.291, -15.316], [7.877, 4.116, -13.791], [7.877, 7.764, -13.606], [3.861, 7.87, -13.56], [1.697, 9.846, -13.533], [3.863, 0.357, -13.414], [5.97, 9.838, -13.396], [5.784, 5.889, -12.911], [1.969, 5.853, -12.889], [1.804, 2.195, -12.777], [5.967, 2.21, -12.757], [7.894, 11.198, -12.231], [3.928, 4.109, -12.041], [7.982, 3.843, -11.548], [3.537, 9.435, -11.35], [0.09, 8.609, -11.032], [6.093, 6.903, -10.235], [1.942, 6.874, -10.2], [2.082, 1.432, -10.142], [5.955, 1.475, -10.106], [4.01, 5.541, -10.147], [8.022, 0.306, -9.946], [7.998, 5.508, -9.877], [4.05, 11.54, -9.779], [5.97, 8.447, -8.095], [8.005, 10.016, -8.183], [2.024, 8.48, -8.062], [2.059, 2.854, -8.066], [5.968, 2.882, -8.031], [4.007, 4.471, -8.018], [4.014, 10.044, -7.932], [0.012, 4.316, -7.885], [0.0, 0.0, -6.018], [6.018, 6.986, -6.018], [0.0, 5.692, -6.018], [6.018, 1.294, -6.018], [4.012, 0.0, -6.018], [2.006, 6.986, -6.018], [4.012, 5.692, -6.018], [2.006, 1.294, -6.018], [6.018, 8.538, -4.012], [6.018, 2.846, -4.012], [2.006, 8.538, -4.012], [2.006, 2.846, -4.012], [0.0, 10.09, -4.012], [0.0, 4.398, -4.012], [4.012, 10.09, -4.012], [4.012, 4.398, -4.012], [0.0, 0.0, -2.006], [6.018, 6.986, -2.006], [0.0, 5.692, -2.006], [6.018, 1.294, -2.006], [4.012, 0.0, -2.006], [2.006, 6.986, -2.006], [4.012, 5.692, -2.006], [2.006, 1.294, -2.006], [6.018, 8.538, 0.0], [6.018, 2.846, 0.0], [2.006, 8.538, 0.0], [2.006, 2.846, 0.0], [0.0, 10.09, 0.0], [0.0, 4.398, 0.0], [4.012, 10.09, 0.0], [4.012, 4.398, 0.0], [0.0, 0.0, 2.006], [6.018, 6.986, 2.006], [0.0, 5.692, 2.006], [6.018, 1.294, 2.006], [4.012, 0.0, 2.006], [2.006, 6.986, 2.006], [4.012, 5.692, 2.006], [2.006, 1.294, 2.006], [6.018, 8.538, 4.012], [6.018, 2.846, 4.012], [2.006, 8.538, 4.012], [2.006, 2.846, 4.012], [0.0, 10.09, 4.012], [0.0, 4.398, 4.012], [4.012, 10.09, 4.012], [4.012, 4.398, 4.012], [0.0, 0.0, 6.018], [6.018, 6.986, 6.018], [0.0, 5.692, 6.018], [6.018, 1.294, 6.018], [4.012, 0.0, 6.018], [2.006, 6.986, 6.018], [4.012, 5.692, 6.018], [2.006, 1.294, 6.018], [0.008, 4.342, 7.966], [3.996, 4.343, 7.966], [4.026, 10.114, 8.061], [8.003, 10.114, 8.06], [2.002, 8.615, 7.953], [6.014, 8.562, 7.991], [6.012, 2.797, 8.075], [2.001, 2.769, 8.095], [7.967, 5.702, 9.874], [4.062, 5.704, 9.874], [2.001, 7.042, 9.998], [6.015, 7.038, 10.006], [4.029, 11.308, 10.143], [7.987, 11.308, 10.141], [1.997, 1.19, 10.103], [6.009, 1.277, 10.126], [-0.008, 4.303, 11.771], [4.018, 4.304, 11.77], [1.994, 8.788, 12.126], [6.007, 8.36, 12.2], [2.005, 5.754, 12.239], [7.903, 10.23, 12.292], [4.108, 10.228, 12.295], [2.009, 2.497, 12.295], [6.018, 2.579, 12.333], [8.017, 4.24, 14.45], [3.999, 4.237, 14.451], [3.958, 8.115, 14.457], [0.032, 8.115, 14.459], [-0.015, 0.475, 14.49], [4.006, 0.476, 14.491], [6.007, 6.204, 14.679], [6.006, 9.986, 14.891], [1.996, 6.153, 14.946], [6.007, 2.357, 15.017], [1.994, 10.006, 14.968], [1.994, 2.35, 15.022], [7.988, 6.175, 16.79], [4.019, 6.175, 16.791], [6.002, 8.039, 16.78], [6.002, 4.317, 16.809], [4.006, 9.963, 16.81], [8.001, 9.964, 16.81], [1.99, 8.058, 16.833], [8.005, 2.372, 16.857], [4.0, 2.372, 16.857], [1.99, 4.285, 16.854], [6.003, 0.464, 16.849], [1.99, 0.477, 16.87], [8.005, 4.282, 19.04], [8.005, 0.474, 19.069], [8.007, 8.065, 19.031], [3.998, 4.282, 19.04], [3.999, 0.474, 19.069], [3.997, 8.065, 19.031], [1.99, 2.38, 19.109], [1.991, 9.962, 19.097], [1.99, 6.175, 19.1], [6.002, 2.381, 19.101], [6.002, 9.956, 19.084], [6.002, 6.176, 19.093], [6.001, 4.278, 21.197], [6.001, 0.472, 21.198], [6.002, 8.07, 21.194], [1.99, 4.278, 21.198], [1.99, 0.472, 21.2], [1.99, 8.069, 21.196], [8.008, 6.174, 21.2], [8.007, 2.377, 21.202], [8.007, 9.96, 21.2], [3.997, 6.174, 21.2], [3.998, 2.377, 21.202], [3.998, 9.96, 21.2], [6.006, 6.176, 23.285], [6.006, 2.376, 23.279], [6.006, 9.962, 23.29], [1.994, 6.174, 23.284], [1.994, 2.377, 23.276], [1.994, 9.962, 23.288], [-0.013, 4.275, 23.391], [-0.013, 0.476, 23.386], [-0.013, 8.068, 23.391], [4.0, 4.275, 23.39], [4.0, 0.476, 23.386], [4.0, 8.068, 23.39], [8.004, 6.172, 25.565], [8.007, 2.372, 25.56], [8.004, 9.969, 25.569], [4.0, 6.173, 25.566], [3.999, 2.372, 25.557], [4.002, 9.967, 25.569], [6.002, 4.274, 25.576], [6.003, 0.473, 25.58], [6.001, 8.073, 25.601], [1.989, 4.26, 25.572], [1.99, 0.492, 25.571], [1.99, 8.068, 25.577], [6.001, 6.154, 27.776], [6.006, 2.365, 27.761], [6.002, 10.006, 27.81], [1.99, 6.165, 27.695], [1.99, 2.363, 27.835], [1.991, 9.982, 27.684], [8.002, 4.259, 27.816], [8.017, 0.489, 27.836], [8.0, 8.077, 27.878], [4.005, 4.256, 27.812], [3.993, 0.494, 27.824], [4.001, 8.078, 27.888]]}, "structure_relaxed_in_r2scan": {"lattice_angstrom": [[8.024, 0.0, 0.0], [0.0, 11.384, 0.0], [2.148, -1.728, 45.35]], "species": ["Al", "Al", "Al", "Al", "Al", "Al", "Al", "Al", "Al", "Al", "Al", "Al", "Al", "Al", "Al", "Zr", "Al", "Zr", "Zr", "Zr", "Zr", "Zr", "P", "P", "P", "In", "Zr", "P", "P", "P", "P", "Al", "Al", "Al", "Al", "In", "P", "In", "In", "In", "P", "P", "P", "Al", "P", "Al", "P", "Al", "P", "Al", "P", "In", "In", "In", "In", "P", "P", "P", "P", "Al", "P", "Al", "P", "Al", "P", "Al", "P", "In", "In", "In", "In", "P", "P", "P", "P", "Al", "P", "Al", "P", "Al", "P", "Al", "P", "In", "In", "In", "In", "P", "P", "P", "P", "Al", "P", "Al", "P", "Al", "P", "Al", "P", "P", "P", "P", "P", "In", "In", "In", "In", "Al", "Al", "P", "P", "Al", "Al", "P", "P", "P", "P", "In", "In", "Zr", "P", "P", "In", "In", "Zr", "Zr", "Zr", "Zr", "Zr", "Zr", "Al", "Al", "Al", "Al", "Al", "Al", "Al", "Al", "Al", "Al", "Al", "Al", "Al", "Al", "Al", "Al", "Al", "Al", "Al", "Al", "Al", "Al", "Al", "Al", "Zr", "Zr", "Zr", "Zr", "Zr", "Zr", "Al", "Al", "Al", "Al", "Al", "Al", "Al", "Al", "Al", "Al", "Al", "Al", "Zr", "Zr", "Zr", "Zr", "Zr", "Zr", "Al", "Al", "Al", "Al", "Al", "Al", "Al", "Al", "Al", "Al", "Al", "Al", "Al", "Al", "Al", "Al", "Al", "Al", "Al", "Al", "Al", "Al", "Al", "Al", "Zr", "Zr", "Zr", "Zr", "Zr", "Zr"], "cartesian_positions_angstrom": [[7.822, 9.838, -15.508], [7.864, 6.016, -15.511], [3.857, 9.838, -15.452], [1.865, 7.822, -15.437], [1.888, 0.435, -15.426], [5.827, 7.842, -15.409], [7.863, 2.1, -15.393], [5.824, 0.402, -15.368], [5.819, 4.059, -15.373], [1.896, 4.052, -15.372], [3.861, 5.884, -15.361], [3.86, 2.272, -15.347], [7.869, 4.12, -13.813], [7.856, 7.805, -13.595], [3.848, 7.867, -13.527], [1.679, 9.876, -13.502], [3.845, 0.374, -13.429], [5.945, 9.855, -13.332], [5.772, 5.874, -12.945], [1.964, 5.84, -12.967], [1.788, 2.209, -12.772], [5.97, 2.208, -12.751], [7.871, 11.274, -12.282], [3.917, 4.111, -12.051], [7.955, 3.855, -11.576], [3.498, 9.483, -11.368], [0.122, 8.64, -11.043], [6.09, 6.917, -10.237], [1.94, 6.86, -10.198], [2.111, 1.404, -10.151], [5.988, 1.476, -10.09], [4.007, 5.522, -10.164], [8.046, 0.295, -9.955], [7.987, 5.515, -9.878], [4.102, 11.512, -9.797], [5.978, 8.443, -8.113], [8.014, 10.029, -8.162], [2.034, 8.471, -8.083], [2.063, 2.836, -8.082], [5.967, 2.884, -8.03], [4.003, 4.462, -8.017], [4.023, 10.041, -7.932], [0.016, 4.311, -7.885], [0.0, 0.0, -6.018], [6.018, 6.986, -6.018], [0.0, 5.692, -6.018], [6.018, 1.294, -6.018], [4.012, 0.0, -6.018], [2.006, 6.986, -6.018], [4.012, 5.692, -6.018], [2.006, 1.294, -6.018], [6.018, 8.538, -4.012], [6.018, 2.846, -4.012], [2.006, 8.538, -4.012], [2.006, 2.846, -4.012], [0.0, 10.09, -4.012], [0.0, 4.398, -4.012], [4.012, 10.09, -4.012], [4.012, 4.398, -4.012], [0.0, 0.0, -2.006], [6.018, 6.986, -2.006], [0.0, 5.692, -2.006], [6.018, 1.294, -2.006], [4.012, 0.0, -2.006], [2.006, 6.986, -2.006], [4.012, 5.692, -2.006], [2.006, 1.294, -2.006], [6.018, 8.538, 0.0], [6.018, 2.846, 0.0], [2.006, 8.538, 0.0], [2.006, 2.846, 0.0], [0.0, 10.09, 0.0], [0.0, 4.398, 0.0], [4.012, 10.09, 0.0], [4.012, 4.398, 0.0], [0.0, 0.0, 2.006], [6.018, 6.986, 2.006], [0.0, 5.692, 2.006], [6.018, 1.294, 2.006], [4.012, 0.0, 2.006], [2.006, 6.986, 2.006], [4.012, 5.692, 2.006], [2.006, 1.294, 2.006], [6.018, 8.538, 4.012], [6.018, 2.846, 4.012], [2.006, 8.538, 4.012], [2.006, 2.846, 4.012], [0.0, 10.09, 4.012], [0.0, 4.398, 4.012], [4.012, 10.09, 4.012], [4.012, 4.398, 4.012], [0.0, 0.0, 6.018], [6.018, 6.986, 6.018], [0.0, 5.692, 6.018], [6.018, 1.294, 6.018], [4.012, 0.0, 6.018], [2.006, 6.986, 6.018], [4.012, 5.692, 6.018], [2.006, 1.294, 6.018], [0.006, 4.344, 7.965], [3.998, 4.344, 7.965], [4.022, 10.116, 8.06], [8.006, 10.115, 8.06], [2.003, 8.607, 7.971], [6.014, 8.563, 8.006], [6.013, 2.795, 8.094], [2.002, 2.771, 8.113], [7.964, 5.68, 9.9], [4.059, 5.679, 9.901], [1.999, 7.046, 10.015], [6.011, 7.022, 10.004], [4.032, 11.307, 10.162], [7.988, 11.307, 10.161], [1.999, 1.192, 10.118], [6.01, 1.274, 10.14], [-0.007, 4.272, 11.77], [4.005, 4.273, 11.772], [1.992, 8.772, 12.164], [6.005, 8.3, 12.206], [1.998, 5.749, 12.247], [7.896, 10.219, 12.32], [4.112, 10.218, 12.321], [1.999, 2.429, 12.343], [6.011, 2.504, 12.394], [8.04, 4.229, 14.437], [3.968, 4.228, 14.44], [3.95, 8.121, 14.468], [0.034, 8.121, 14.468], [-0.024, 0.508, 14.463], [4.007, 0.508, 14.464], [6.004, 6.198, 14.677], [6.004, 10.011, 14.91], [1.992, 6.152, 14.973], [6.004, 2.374, 15.041], [1.992, 10.028, 15.004], [1.991, 2.351, 15.058], [7.991, 6.172, 16.821], [4.014, 6.172, 16.821], [6.003, 8.041, 16.793], [6.002, 4.317, 16.834], [4.006, 9.973, 16.816], [8.0, 9.974, 16.816], [1.991, 8.059, 16.848], [7.997, 2.377, 16.884], [4.008, 2.377, 16.884], [1.991, 4.298, 16.886], [6.002, 0.48, 16.876], [1.991, 0.488, 16.904], [8.003, 4.289, 19.03], [8.006, 0.482, 19.054], [8.007, 8.071, 19.01], [4.001, 4.29, 19.03], [3.998, 0.482, 19.054], [3.998, 8.07, 19.01], [1.99, 2.391, 19.099], [1.99, 9.966, 19.096], [1.99, 6.181, 19.116], [6.002, 2.388, 19.104], [6.002, 9.963, 19.088], [6.002, 6.18, 19.087], [6.002, 4.282, 21.189], [6.002, 0.482, 21.186], [6.001, 8.071, 21.182], [1.989, 4.277, 21.189], [1.989, 0.486, 21.188], [1.99, 8.075, 21.185], [8.006, 6.176, 21.19], [8.007, 2.382, 21.195], [8.007, 9.968, 21.19], [3.997, 6.176, 21.19], [3.997, 2.382, 21.194], [3.996, 9.968, 21.191], [6.002, 6.182, 23.267], [6.002, 2.378, 23.264], [6.002, 9.964, 23.259], [1.99, 6.177, 23.26], [1.99, 2.38, 23.262], [1.99, 9.965, 23.252], [-0.017, 4.28, 23.384], [-0.016, 0.48, 23.379], [-0.017, 8.072, 23.396], [3.997, 4.281, 23.383], [3.996, 0.48, 23.38], [3.997, 8.072, 23.394], [8.005, 6.177, 25.539], [8.009, 2.374, 25.532], [7.998, 9.967, 25.537], [3.997, 6.177, 25.539], [3.994, 2.376, 25.528], [4.004, 9.966, 25.538], [6.002, 4.285, 25.542], [6.003, 0.47, 25.542], [6.0, 8.078, 25.576], [1.988, 4.264, 25.551], [1.989, 0.494, 25.539], [1.988, 8.066, 25.55], [5.999, 6.162, 27.749], [6.008, 2.368, 27.662], [5.998, 10.0, 27.792], [1.986, 6.17, 27.669], [1.986, 2.364, 27.814], [1.989, 9.979, 27.639], [7.994, 4.259, 27.79], [8.009, 0.489, 27.792], [7.995, 8.078, 27.827], [4.009, 4.255, 27.788], [3.997, 0.5, 27.778], [3.996, 8.077, 27.84]]}}, {"contact_face": "(001)", "contact_strains_percent": [6.3, 0.6], "area_angstrom2": 68.5, "formula": "Al69In18P39Zr23", "electron_barrier_eV": 0.71, "hole_barrier_eV": 1.52, "interface_energy_J_per_m2": 0.54, "rough_electron_barriers_at_the_semiconductors_upper_and_lower_faces_from_the_field_in_its_middle_eV": [0.63, 0.8], "k_mesh": [6, 2, 1], "largest_force_eV_per_angstrom": 0.091, "relaxation_settled": true, "thickest_mixed_layer_angstrom": 2.2, "contact_atoms": 74, "contact_atoms_over_3.6_angstrom_from_the_semiconductors": 51, "structure_from_the_learned_potential": {"lattice_angstrom": [[0.0, 5.692, 0.0], [-12.035, 0.0, 0.0], [-1.376, 1.02, 44.273]], "species": ["Al", "Al", "Al", "Al", "Al", "Al", "Al", "Al", "Al", "Al", "Al", "Zr", "Zr", "Zr", "P", "Zr", "P", "P", "In", "Zr", "P", "P", "Al", "Al", "P", "Al", "In", "In", "P", "In", "P", "P", "Al", "P", "Al", "P", "Al", "P", "In", "In", "In", "P", "P", "P", "Al", "P", "Al", "P", "Al", "P", "In", "In", "In", "P", "P", "P", "Al", "P", "Al", "P", "Al", "P", "In", "In", "In", "P", "P", "P", "Al", "P", "Al", "P", "Al", "P", "P", "P", "P", "In", "In", "In", "Al", "P", "P", "Al", "Al", "P", "P", "Zr", "Zr", "In", "In", "P", "P", "Zr", "Al", "Al", "Al", "Al", "Zr", "Zr", "Zr", "Al", "Al", "Al", "Al", "Al", "Al", "Al", "Al", "Zr", "Zr", "Zr", "Zr", "Al", "Al", "Al", "Al", "Al", "Al", "Al", "Al", "Al", "Al", "Al", "Al", "Al", "Al", "Al", "Al", "Zr", "Zr", "Zr", "Zr", "Al", "Al", "Al", "Al", "Al", "Al", "Al", "Al", "Zr", "Zr", "Zr", "Zr", "Al", "Al", "Al", "Al"], "cartesian_positions_angstrom": [[-0.037, 4.444, -15.262], [-9.233, 4.353, -15.216], [-3.244, 1.615, -15.219], [-3.265, 4.559, -15.185], [-6.098, 4.521, -15.192], [-6.077, 1.612, -15.199], [-0.057, 1.532, -15.164], [-9.125, 1.512, -15.117], [-1.636, 3.108, -13.717], [-7.58, 3.122, -13.43], [-10.799, 5.662, -13.2], [-4.715, 3.14, -12.848], [-10.572, 2.75, -12.831], [-1.884, 0.376, -12.774], [-4.395, 5.935, -12.807], [-6.924, 0.404, -12.578], [-8.93, 4.604, -12.002], [-0.168, 4.358, -11.617], [-2.439, 3.224, -11.079], [-7.844, 2.826, -10.509], [-5.453, 1.836, -10.585], [-10.254, 1.621, -10.275], [-4.053, 5.608, -10.247], [-8.356, 5.832, -10.024], [-1.966, 1.056, -9.911], [-11.913, 5.719, -9.775], [-5.931, 2.753, -8.093], [-10.046, 2.827, -8.018], [-8.008, 4.395, -8.11], [-2.056, 2.894, -7.982], [-4.076, 4.462, -8.063], [-12.009, 4.351, -7.883], [-8.024, 0.0, -6.018], [-10.03, 1.294, -6.018], [-4.012, 0.0, -6.018], [-6.018, 1.294, -6.018], [-12.035, 0.0, -6.018], [-2.006, 1.294, -6.018], [-10.03, 2.846, -4.012], [-6.018, 2.846, -4.012], [-2.006, 2.846, -4.012], [-8.024, 4.398, -4.012], [-4.012, 4.398, -4.012], [-12.035, 4.398, -4.012], [-8.024, 0.0, -2.006], [-10.03, 1.294, -2.006], [-4.012, 0.0, -2.006], [-6.018, 1.294, -2.006], [-12.035, 0.0, -2.006], [-2.006, 1.294, -2.006], [-10.03, 2.846, 0.0], [-6.018, 2.846, 0.0], [-2.006, 2.846, 0.0], [-8.024, 4.398, 0.0], [-4.012, 4.398, 0.0], [-12.035, 4.398, 0.0], [-8.024, 0.0, 2.006], [-10.03, 1.294, 2.006], [-4.012, 0.0, 2.006], [-6.018, 1.294, 2.006], [-12.035, 0.0, 2.006], [-2.006, 1.294, 2.006], [-10.03, 2.846, 4.012], [-6.018, 2.846, 4.012], [-2.006, 2.846, 4.012], [-8.024, 4.398, 4.012], [-4.012, 4.398, 4.012], [-12.035, 4.398, 4.012], [-8.024, 0.0, 6.018], [-10.03, 1.294, 6.018], [-4.012, 0.0, 6.018], [-6.018, 1.294, 6.018], [-12.035, 0.0, 6.018], [-2.006, 1.294, 6.018], [-12.04, 4.385, 7.993], [-4.029, 4.382, 8.048], [-8.016, 4.383, 8.05], [-2.013, 2.852, 8.012], [-10.032, 2.851, 8.013], [-6.023, 2.818, 8.035], [-12.044, 5.68, 9.97], [-10.007, 1.296, 10.012], [-2.042, 1.298, 10.011], [-4.004, 5.614, 10.087], [-8.043, 5.616, 10.09], [-6.02, 1.274, 10.064], [-12.039, 4.426, 11.924], [-4.56, 2.197, 12.124], [-7.474, 2.204, 12.126], [-1.608, 2.475, 12.257], [-10.426, 2.481, 12.255], [-4.04, 5.028, 12.424], [-7.999, 5.037, 12.428], [-6.017, 4.406, 14.12], [-9.01, 3.925, 14.432], [-3.02, 3.924, 14.435], [-6.017, 1.537, 14.48], [-12.031, 1.089, 14.465], [-12.033, 3.962, 14.5], [-2.967, 1.067, 14.5], [-9.063, 1.069, 14.5], [-4.538, 2.669, 16.438], [-7.494, 2.67, 16.44], [-7.464, 5.489, 16.442], [-4.565, 5.487, 16.442], [-10.513, 5.415, 16.483], [-1.515, 5.415, 16.483], [-1.492, 2.565, 16.496], [-10.536, 2.566, 16.496], [-9.009, 1.178, 18.434], [-6.012, 4.07, 18.446], [-3.015, 1.178, 18.433], [-12.029, 4.027, 18.44], [-6.012, 1.22, 18.621], [-3.012, 4.029, 18.644], [-12.03, 1.177, 18.644], [-9.011, 4.029, 18.644], [-7.512, 2.617, 20.676], [-4.509, 5.471, 20.679], [-1.502, 2.609, 20.675], [-10.524, 5.46, 20.676], [-7.512, 5.469, 20.681], [-4.509, 2.616, 20.677], [-1.5, 5.46, 20.677], [-10.523, 2.609, 20.677], [-9.023, 1.193, 22.747], [-6.012, 4.044, 22.749], [-3.004, 1.194, 22.757], [-12.032, 4.036, 22.752], [-6.013, 1.197, 22.912], [-3.002, 4.038, 22.901], [-12.034, 1.189, 22.912], [-9.026, 4.037, 22.902], [-10.518, 5.454, 24.889], [-7.53, 2.621, 24.886], [-4.494, 5.462, 24.887], [-1.509, 2.615, 24.894], [-10.519, 2.613, 24.888], [-7.528, 5.461, 24.884], [-4.495, 2.625, 24.887], [-1.507, 5.453, 24.896], [-12.013, 1.176, 26.878], [-9.02, 4.035, 26.901], [-6.012, 1.203, 26.87], [-3.005, 4.044, 26.912], [-9.016, 1.191, 27.005], [-6.021, 4.053, 26.967], [-3.002, 1.198, 26.982], [-12.015, 4.018, 26.972]]}, "structure_relaxed_in_r2scan": {"lattice_angstrom": [[0.0, 5.692, 0.0], [-12.035, 0.0, 0.0], [-1.356, 0.954, 44.218]], "species": ["Al", "Al", "Al", "Al", "Al", "Al", "Al", "Al", "Al", "Al", "Al", "Zr", "Zr", "Zr", "P", "Zr", "P", "P", "In", "Zr", "P", "P", "Al", "Al", "P", "Al", "In", "In", "P", "In", "P", "P", "Al", "P", "Al", "P", "Al", "P", "In", "In", "In", "P", "P", "P", "Al", "P", "Al", "P", "Al", "P", "In", "In", "In", "P", "P", "P", "Al", "P", "Al", "P", "Al", "P", "In", "In", "In", "P", "P", "P", "Al", "P", "Al", "P", "Al", "P", "P", "P", "P", "In", "In", "In", "Al", "P", "P", "Al", "Al", "P", "P", "Zr", "Zr", "In", "In", "P", "P", "Zr", "Al", "Al", "Al", "Al", "Zr", "Zr", "Zr", "Al", "Al", "Al", "Al", "Al", "Al", "Al", "Al", "Zr", "Zr", "Zr", "Zr", "Al", "Al", "Al", "Al", "Al", "Al", "Al", "Al", "Al", "Al", "Al", "Al", "Al", "Al", "Al", "Al", "Zr", "Zr", "Zr", "Zr", "Al", "Al", "Al", "Al", "Al", "Al", "Al", "Al", "Zr", "Zr", "Zr", "Zr", "Al", "Al", "Al", "Al"], "cartesian_positions_angstrom": [[-0.093, 4.486, -15.318], [-9.266, 4.349, -15.275], [-3.263, 1.592, -15.233], [-3.239, 4.521, -15.274], [-6.14, 4.515, -15.305], [-6.114, 1.644, -15.294], [-0.003, 1.57, -15.229], [-9.142, 1.494, -15.18], [-1.615, 3.077, -13.767], [-7.591, 3.174, -13.476], [-10.668, 5.638, -13.27], [-4.728, 3.19, -12.938], [-10.516, 2.767, -12.865], [-1.859, 0.309, -12.855], [-4.376, 6.047, -12.857], [-6.937, 0.398, -12.749], [-8.888, 4.628, -11.915], [-0.152, 4.331, -11.645], [-2.446, 3.242, -11.13], [-7.667, 2.747, -10.662], [-5.332, 1.735, -10.789], [-10.128, 1.611, -10.281], [-3.93, 5.555, -10.229], [-8.263, 5.802, -9.952], [-1.905, 1.077, -9.96], [-11.838, 5.727, -9.841], [-6.02, 2.65, -8.171], [-10.031, 2.852, -8.032], [-8.015, 4.415, -8.05], [-2.064, 2.879, -8.003], [-4.116, 4.408, -8.062], [-12.024, 4.374, -7.92], [-8.024, 0.0, -6.018], [-10.03, 1.294, -6.018], [-4.012, 0.0, -6.018], [-6.018, 1.294, -6.018], [-12.035, 0.0, -6.018], [-2.006, 1.294, -6.018], [-10.03, 2.846, -4.012], [-6.018, 2.846, -4.012], [-2.006, 2.846, -4.012], [-8.024, 4.398, -4.012], [-4.012, 4.398, -4.012], [-12.035, 4.398, -4.012], [-8.024, 0.0, -2.006], [-10.03, 1.294, -2.006], [-4.012, 0.0, -2.006], [-6.018, 1.294, -2.006], [-12.035, 0.0, -2.006], [-2.006, 1.294, -2.006], [-10.03, 2.846, 0.0], [-6.018, 2.846, 0.0], [-2.006, 2.846, 0.0], [-8.024, 4.398, 0.0], [-4.012, 4.398, 0.0], [-12.035, 4.398, 0.0], [-8.024, 0.0, 2.006], [-10.03, 1.294, 2.006], [-4.012, 0.0, 2.006], [-6.018, 1.294, 2.006], [-12.035, 0.0, 2.006], [-2.006, 1.294, 2.006], [-10.03, 2.846, 4.012], [-6.018, 2.846, 4.012], [-2.006, 2.846, 4.012], [-8.024, 4.398, 4.012], [-4.012, 4.398, 4.012], [-12.035, 4.398, 4.012], [-8.024, 0.0, 6.018], [-10.03, 1.294, 6.018], [-4.012, 0.0, 6.018], [-6.018, 1.294, 6.018], [-12.035, 0.0, 6.018], [-2.006, 1.294, 6.018], [-12.035, 4.381, 7.988], [-4.022, 4.404, 8.056], [-8.012, 4.404, 8.056], [-2.02, 2.858, 8.016], [-10.015, 2.858, 8.017], [-6.017, 2.84, 8.026], [-12.036, 5.697, 9.954], [-10.0, 1.286, 9.995], [-2.035, 1.287, 9.995], [-4.026, 5.63, 10.102], [-8.008, 5.631, 10.102], [-6.016, 1.312, 10.05], [-12.036, 4.509, 11.94], [-4.514, 2.343, 12.023], [-7.516, 2.341, 12.025], [-1.576, 2.498, 12.207], [-10.453, 2.505, 12.205], [-4.104, 5.033, 12.447], [-7.93, 5.033, 12.446], [-6.016, 4.099, 14.217], [-8.996, 3.911, 14.391], [-3.037, 3.91, 14.392], [-6.016, 1.276, 14.318], [-12.033, 1.008, 14.3], [-12.034, 3.875, 14.473], [-3.036, 1.079, 14.394], [-8.995, 1.08, 14.393], [-4.562, 2.56, 16.361], [-7.47, 2.56, 16.361], [-7.462, 5.39, 16.36], [-4.572, 5.392, 16.359], [-10.493, 5.37, 16.347], [-1.54, 5.37, 16.349], [-1.506, 2.495, 16.395], [-10.527, 2.496, 16.394], [-9.021, 1.111, 18.336], [-6.016, 3.974, 18.364], [-3.013, 1.112, 18.337], [-12.034, 3.969, 18.296], [-6.018, 1.129, 18.531], [-3.024, 3.96, 18.534], [-12.033, 1.122, 18.536], [-9.008, 3.959, 18.534], [-7.526, 2.544, 20.576], [-4.51, 5.39, 20.579], [-1.497, 2.542, 20.568], [-10.535, 5.389, 20.567], [-7.523, 5.391, 20.577], [-4.506, 2.546, 20.577], [-1.496, 5.388, 20.566], [-10.538, 2.539, 20.572], [-9.024, 1.121, 22.657], [-6.013, 3.974, 22.671], [-3.005, 1.125, 22.656], [-12.037, 3.966, 22.654], [-6.015, 1.129, 22.788], [-2.997, 3.972, 22.772], [-12.034, 1.119, 22.791], [-9.032, 3.967, 22.775], [-10.522, 5.386, 24.785], [-7.522, 2.551, 24.774], [-4.496, 5.398, 24.785], [-1.519, 2.542, 24.788], [-10.524, 2.542, 24.782], [-7.524, 5.394, 24.773], [-4.502, 2.56, 24.783], [-1.506, 5.387, 24.794], [-12.027, 1.111, 26.781], [-9.024, 3.965, 26.782], [-5.999, 1.143, 26.79], [-3.0, 3.973, 26.808], [-9.029, 1.123, 26.888], [-6.018, 3.99, 26.849], [-2.997, 1.133, 26.883], [-12.025, 3.948, 26.859]]}}, {"contact_face": "(001)", "contact_strains_percent": [0.6, -5.4], "area_angstrom2": 91.3, "formula": "Al84In29P52Zr26", "electron_barrier_eV": 0.87, "hole_barrier_eV": 1.37, "interface_energy_J_per_m2": 0.64, "rough_electron_barriers_at_the_semiconductors_upper_and_lower_faces_from_the_field_in_its_middle_eV": [0.76, 0.97], "k_mesh": [6, 2, 1], "largest_force_eV_per_angstrom": 0.073, "relaxation_settled": true, "thickest_mixed_layer_angstrom": 1.0, "contact_atoms": 86, "contact_atoms_over_3.6_angstrom_from_the_semiconductors": 61, "structure_from_the_learned_potential": {"lattice_angstrom": [[0.0, 5.692, 0.0], [-16.047, 0.0, 0.0], [1.256, 0.212, 42.428]], "species": ["Al", "Al", "Al", "Al", "Al", "Al", "Al", "Al", "Al", "Al", "Al", "Al", "Al", "Al", "Al", "Al", "Al", "Al", "Zr", "Zr", "Zr", "Zr", "Zr", "Zr", "P", "P", "Zr", "P", "In", "P", "In", "In", "In", "In", "P", "P", "Al", "Al", "P", "P", "Al", "Al", "In", "In", "In", "In", "P", "P", "P", "P", "Al", "P", "Al", "P", "Al", "P", "Al", "P", "In", "In", "In", "In", "P", "P", "P", "P", "Al", "P", "Al", "P", "Al", "P", "Al", "P", "In", "In", "In", "In", "P", "P", "P", "P", "Al", "P", "Al", "P", "Al", "P", "Al", "P", "In", "In", "In", "In", "P", "P", "P", "P", "Al", "P", "Al", "P", "Al", "P", "Al", "P", "P", "P", "P", "P", "In", "In", "In", "In", "Al", "P", "Al", "Al", "P", "P", "Al", "P", "In", "P", "In", "P", "In", "Zr", "P", "P", "In", "Zr", "Zr", "Zr", "Zr", "Zr", "Zr", "Al", "Al", "Al", "Al", "Al", "Al", "Al", "Al", "Al", "Al", "Al", "Al", "Al", "Al", "Al", "Al", "Al", "Al", "Al", "Al", "Al", "Al", "Al", "Al", "Zr", "Zr", "Zr", "Zr", "Zr", "Zr", "Al", "Al", "Al", "Al", "Al", "Al", "Al", "Al", "Al", "Al", "Al", "Al", "Zr", "Zr", "Zr", "Zr", "Zr", "Zr", "Al", "Al", "Al", "Al", "Al", "Al"], "cartesian_positions_angstrom": [[-11.682, 1.917, -17.11], [-6.31, 4.771, -17.09], [-1.017, 1.97, -17.053], [-1.019, 4.639, -17.046], [-14.285, 2.006, -17.033], [-14.174, 4.673, -16.999], [-3.682, 1.901, -16.901], [-6.431, 2.051, -16.909], [-3.644, 4.713, -16.886], [-9.07, 2.692, -16.732], [-11.506, 4.863, -16.852], [-8.921, 5.558, -16.689], [-15.689, 0.434, -15.644], [-5.205, 0.412, -15.14], [-2.179, 3.179, -14.906], [-12.719, 3.149, -14.847], [-10.613, 1.474, -14.734], [-7.318, 4.337, -14.597], [-15.535, 3.247, -14.684], [-2.276, 0.294, -14.539], [-7.85, 1.488, -14.372], [-4.831, 3.203, -14.436], [-13.165, 5.97, -14.5], [-10.112, 4.386, -14.236], [-15.706, 0.416, -13.394], [-8.373, 5.413, -12.472], [-5.693, 5.903, -12.434], [-12.032, 4.663, -12.326], [-13.779, 2.653, -12.25], [-3.373, 4.687, -12.321], [-3.055, 2.074, -12.234], [-9.621, 2.44, -12.114], [-6.564, 3.103, -11.94], [-0.486, 4.037, -11.971], [-14.034, 1.302, -10.088], [-5.952, 1.19, -10.024], [-12.049, 5.663, -10.148], [-8.051, 5.699, -10.051], [-1.976, 1.378, -10.014], [-10.065, 1.299, -9.944], [-3.84, 5.598, -10.013], [-0.016, 5.722, -9.965], [-6.008, 2.834, -8.037], [-14.022, 2.83, -8.051], [-10.073, 2.888, -7.989], [-1.974, 2.878, -7.991], [-8.019, 4.37, -8.067], [-12.054, 4.436, -8.069], [-4.006, 4.363, -8.012], [-16.018, 4.415, -7.981], [-12.035, 0.0, -6.018], [-14.041, 1.294, -6.018], [-8.024, 0.0, -6.018], [-10.03, 1.294, -6.018], [-4.012, 0.0, -6.018], [-6.018, 1.294, -6.018], [-16.047, 0.0, -6.018], [-2.006, 1.294, -6.018], [-14.041, 2.846, -4.012], [-10.03, 2.846, -4.012], [-6.018, 2.846, -4.012], [-2.006, 2.846, -4.012], [-12.035, 4.398, -4.012], [-8.024, 4.398, -4.012], [-4.012, 4.398, -4.012], [-16.047, 4.398, -4.012], [-12.035, 0.0, -2.006], [-14.041, 1.294, -2.006], [-8.024, 0.0, -2.006], [-10.03, 1.294, -2.006], [-4.012, 0.0, -2.006], [-6.018, 1.294, -2.006], [-16.047, 0.0, -2.006], [-2.006, 1.294, -2.006], [-14.041, 2.846, 0.0], [-10.03, 2.846, 0.0], [-6.018, 2.846, 0.0], [-2.006, 2.846, 0.0], [-12.035, 4.398, 0.0], [-8.024, 4.398, 0.0], [-4.012, 4.398, 0.0], [-16.047, 4.398, 0.0], [-12.035, 0.0, 2.006], [-14.041, 1.294, 2.006], [-8.024, 0.0, 2.006], [-10.03, 1.294, 2.006], [-4.012, 0.0, 2.006], [-6.018, 1.294, 2.006], [-16.047, 0.0, 2.006], [-2.006, 1.294, 2.006], [-14.041, 2.846, 4.012], [-10.03, 2.846, 4.012], [-6.018, 2.846, 4.012], [-2.006, 2.846, 4.012], [-12.035, 4.398, 4.012], [-8.024, 4.398, 4.012], [-4.012, 4.398, 4.012], [-16.047, 4.398, 4.012], [-12.035, 0.0, 6.018], [-14.041, 1.294, 6.018], [-8.024, 0.0, 6.018], [-10.03, 1.294, 6.018], [-4.012, 0.0, 6.018], [-6.018, 1.294, 6.018], [-16.047, 0.0, 6.018], [-2.006, 1.294, 6.018], [-12.042, 4.368, 8.033], [-0.051, 4.407, 8.028], [-8.007, 4.392, 8.051], [-3.994, 4.423, 8.02], [-14.098, 2.901, 7.981], [-5.982, 2.865, 8.002], [-10.018, 2.858, 8.021], [-2.021, 2.833, 8.016], [-12.182, 5.677, 10.013], [-14.105, 1.308, 9.924], [-7.878, 5.659, 10.066], [-16.056, 5.647, 10.066], [-10.045, 1.229, 10.024], [-5.957, 1.337, 10.007], [-3.969, 5.716, 10.023], [-1.965, 1.314, 10.038], [-1.84, 2.854, 12.056], [-3.961, 4.442, 11.99], [-10.92, 2.841, 12.205], [-7.545, 4.78, 12.324], [-5.937, 2.701, 12.153], [-9.915, 5.718, 12.252], [-12.498, 4.973, 12.329], [-16.081, 4.854, 12.357], [-14.326, 1.529, 12.427], [-14.332, 3.872, 14.268], [-6.466, 0.617, 14.372], [-0.972, 0.799, 14.341], [-8.991, 3.548, 14.425], [-3.737, 3.553, 14.372], [-11.814, 0.889, 14.456], [-3.716, 0.714, 14.61], [-1.016, 3.652, 14.7], [-11.664, 3.74, 14.845], [-9.124, 0.738, 14.917], [-6.372, 3.496, 14.916], [-14.428, 0.922, 15.113], [-2.382, 5.052, 16.669], [-2.384, 2.176, 16.692], [-5.037, 5.037, 16.711], [-7.721, 5.017, 16.758], [-10.394, 2.227, 16.781], [-15.775, 5.056, 16.729], [-13.061, 5.08, 16.776], [-7.729, 2.154, 16.771], [-5.032, 2.112, 16.736], [-13.053, 2.318, 16.78], [-10.395, 5.062, 16.806], [-15.789, 2.308, 16.752], [-6.383, 0.782, 18.961], [-9.055, 3.646, 18.987], [-11.735, 0.804, 18.978], [-14.417, 3.649, 18.98], [-1.046, 0.78, 18.932], [-3.714, 3.618, 18.923], [-6.381, 3.629, 19.005], [-9.055, 0.799, 19.045], [-11.735, 3.648, 19.026], [-14.416, 0.803, 18.982], [-1.044, 3.628, 18.978], [-3.712, 0.769, 19.0], [-7.708, 2.253, 21.128], [-10.398, 5.083, 21.122], [-13.077, 2.185, 21.107], [-15.76, 5.041, 21.094], [-2.38, 2.18, 21.097], [-5.049, 5.065, 21.114], [-5.044, 2.227, 21.115], [-7.72, 5.093, 21.13], [-10.393, 2.23, 21.119], [-13.082, 5.051, 21.103], [-15.754, 2.175, 21.095], [-2.384, 5.028, 21.104], [-6.392, 3.712, 23.24], [-9.045, 0.868, 23.219], [-11.722, 3.616, 23.204], [-14.411, 0.729, 23.208], [-1.05, 3.568, 23.201], [-3.715, 0.771, 23.229], [-6.385, 0.868, 23.274], [-9.053, 3.717, 23.263], [-11.724, 0.76, 23.256], [-14.408, 3.581, 23.193], [-1.05, 0.721, 23.254], [-3.72, 3.61, 23.277]]}, "structure_relaxed_in_r2scan": {"lattice_angstrom": [[0.0, 5.692, 0.0], [-16.047, 0.0, 0.0], [1.276, 0.173, 42.295]], "species": ["Al", "Al", "Al", "Al", "Al", "Al", "Al", "Al", "Al", "Al", "Al", "Al", "Al", "Al", "Al", "Al", "Al", "Al", "Zr", "Zr", "Zr", "Zr", "Zr", "Zr", "P", "P", "Zr", "P", "In", "P", "In", "In", "In", "In", "P", "P", "Al", "Al", "P", "P", "Al", "Al", "In", "In", "In", "In", "P", "P", "P", "P", "Al", "P", "Al", "P", "Al", "P", "Al", "P", "In", "In", "In", "In", "P", "P", "P", "P", "Al", "P", "Al", "P", "Al", "P", "Al", "P", "In", "In", "In", "In", "P", "P", "P", "P", "Al", "P", "Al", "P", "Al", "P", "Al", "P", "In", "In", "In", "In", "P", "P", "P", "P", "Al", "P", "Al", "P", "Al", "P", "Al", "P", "P", "P", "P", "P", "In", "In", "In", "In", "Al", "P", "Al", "Al", "P", "P", "Al", "P", "In", "P", "In", "P", "In", "Zr", "P", "P", "In", "Zr", "Zr", "Zr", "Zr", "Zr", "Zr", "Al", "Al", "Al", "Al", "Al", "Al", "Al", "Al", "Al", "Al", "Al", "Al", "Al", "Al", "Al", "Al", "Al", "Al", "Al", "Al", "Al", "Al", "Al", "Al", "Zr", "Zr", "Zr", "Zr", "Zr", "Zr", "Al", "Al", "Al", "Al", "Al", "Al", "Al", "Al", "Al", "Al", "Al", "Al", "Zr", "Zr", "Zr", "Zr", "Zr", "Zr", "Al", "Al", "Al", "Al", "Al", "Al"], "cartesian_positions_angstrom": [[-11.653, 1.93, -17.105], [-6.386, 4.75, -17.045], [-1.044, 2.001, -16.996], [-1.036, 4.687, -16.973], [-14.278, 2.041, -17.0], [-14.177, 4.732, -16.967], [-3.701, 1.959, -16.855], [-6.489, 2.034, -16.944], [-3.672, 4.754, -16.832], [-9.085, 2.878, -16.695], [-11.496, 4.857, -16.856], [-8.967, 5.738, -16.641], [-15.677, 0.5, -15.591], [-5.243, 0.491, -15.144], [-2.199, 3.205, -14.794], [-12.733, 3.16, -14.888], [-10.637, 1.539, -14.719], [-7.358, 4.507, -14.512], [-15.534, 3.341, -14.676], [-2.268, 0.323, -14.526], [-7.898, 1.717, -14.374], [-4.904, 3.272, -14.376], [-13.14, 5.958, -14.464], [-10.122, 4.437, -14.237], [-15.647, 0.372, -13.34], [-8.412, 5.634, -12.604], [-5.739, 5.921, -12.36], [-11.95, 4.533, -12.218], [-13.813, 2.649, -12.262], [-3.394, 4.667, -12.375], [-3.15, 2.014, -12.242], [-9.685, 2.6, -12.01], [-6.655, 3.151, -11.749], [-0.595, 3.969, -11.99], [-14.014, 1.286, -10.09], [-5.939, 1.175, -9.972], [-12.013, 5.653, -10.108], [-7.935, 5.516, -10.133], [-2.007, 1.346, -10.021], [-9.976, 1.198, -9.958], [-3.855, 5.565, -9.997], [-0.011, 5.715, -10.008], [-6.025, 2.837, -8.02], [-14.023, 2.826, -8.063], [-10.046, 2.836, -8.028], [-1.97, 2.866, -8.008], [-8.023, 4.364, -8.033], [-12.035, 4.4, -8.049], [-4.005, 4.345, -7.994], [-16.021, 4.414, -7.997], [-12.035, 0.0, -6.018], [-14.041, 1.294, -6.018], [-8.024, 0.0, -6.018], [-10.03, 1.294, -6.018], [-4.012, 0.0, -6.018], [-6.018, 1.294, -6.018], [-16.047, 0.0, -6.018], [-2.006, 1.294, -6.018], [-14.041, 2.846, -4.012], [-10.03, 2.846, -4.012], [-6.018, 2.846, -4.012], [-2.006, 2.846, -4.012], [-12.035, 4.398, -4.012], [-8.024, 4.398, -4.012], [-4.012, 4.398, -4.012], [-16.047, 4.398, -4.012], [-12.035, 0.0, -2.006], [-14.041, 1.294, -2.006], [-8.024, 0.0, -2.006], [-10.03, 1.294, -2.006], [-4.012, 0.0, -2.006], [-6.018, 1.294, -2.006], [-16.047, 0.0, -2.006], [-2.006, 1.294, -2.006], [-14.041, 2.846, 0.0], [-10.03, 2.846, 0.0], [-6.018, 2.846, 0.0], [-2.006, 2.846, 0.0], [-12.035, 4.398, 0.0], [-8.024, 4.398, 0.0], [-4.012, 4.398, 0.0], [-16.047, 4.398, 0.0], [-12.035, 0.0, 2.006], [-14.041, 1.294, 2.006], [-8.024, 0.0, 2.006], [-10.03, 1.294, 2.006], [-4.012, 0.0, 2.006], [-6.018, 1.294, 2.006], [-16.047, 0.0, 2.006], [-2.006, 1.294, 2.006], [-14.041, 2.846, 4.012], [-10.03, 2.846, 4.012], [-6.018, 2.846, 4.012], [-2.006, 2.846, 4.012], [-12.035, 4.398, 4.012], [-8.024, 4.398, 4.012], [-4.012, 4.398, 4.012], [-16.047, 4.398, 4.012], [-12.035, 0.0, 6.018], [-14.041, 1.294, 6.018], [-8.024, 0.0, 6.018], [-10.03, 1.294, 6.018], [-4.012, 0.0, 6.018], [-6.018, 1.294, 6.018], [-16.047, 0.0, 6.018], [-2.006, 1.294, 6.018], [-12.034, 4.376, 8.024], [-0.05, 4.418, 8.025], [-8.012, 4.417, 8.07], [-3.996, 4.43, 8.029], [-14.093, 2.917, 7.976], [-5.99, 2.88, 8.001], [-10.011, 2.853, 8.032], [-2.021, 2.844, 8.011], [-12.212, 5.665, 10.013], [-14.114, 1.318, 9.914], [-7.857, 5.682, 10.105], [-16.064, 5.662, 10.071], [-10.081, 1.272, 10.084], [-5.95, 1.367, 10.014], [-3.966, 5.733, 10.04], [-1.971, 1.345, 10.033], [-1.799, 2.802, 12.103], [-3.933, 4.474, 12.033], [-10.956, 2.73, 12.287], [-7.516, 4.769, 12.38], [-5.885, 2.685, 12.179], [-9.943, 5.596, 12.23], [-12.524, 4.86, 12.269], [-16.089, 4.827, 12.325], [-14.344, 1.592, 12.4], [-14.33, 3.831, 14.272], [-6.459, 0.641, 14.346], [-0.965, 0.747, 14.314], [-9.009, 3.574, 14.446], [-3.717, 3.522, 14.363], [-11.804, 0.75, 14.452], [-3.701, 0.702, 14.605], [-0.992, 3.594, 14.762], [-11.676, 3.629, 14.922], [-9.114, 0.754, 14.864], [-6.372, 3.503, 14.906], [-14.421, 0.903, 15.051], [-2.374, 5.031, 16.664], [-2.368, 2.146, 16.68], [-5.03, 5.025, 16.697], [-7.718, 5.031, 16.733], [-10.384, 2.152, 16.78], [-15.756, 5.034, 16.722], [-13.07, 5.048, 16.776], [-7.729, 2.151, 16.762], [-5.036, 2.113, 16.729], [-13.057, 2.226, 16.795], [-10.381, 5.023, 16.785], [-15.759, 2.246, 16.78], [-6.373, 0.762, 18.901], [-9.054, 3.61, 18.893], [-11.733, 0.759, 18.914], [-14.414, 3.61, 18.93], [-1.039, 0.75, 18.882], [-3.707, 3.603, 18.856], [-6.377, 3.614, 18.971], [-9.051, 0.758, 19.012], [-11.732, 3.607, 18.999], [-14.415, 0.757, 18.978], [-1.04, 3.597, 18.96], [-3.705, 0.757, 18.956], [-7.704, 2.215, 21.048], [-10.402, 5.051, 21.053], [-13.074, 2.167, 21.059], [-15.757, 5.007, 21.05], [-2.378, 2.16, 21.048], [-5.044, 5.041, 21.046], [-5.033, 2.198, 21.045], [-7.714, 5.058, 21.056], [-10.393, 2.2, 21.053], [-13.086, 5.01, 21.052], [-15.751, 2.164, 21.05], [-2.386, 5.003, 21.056], [-6.38, 3.658, 23.097], [-9.056, 0.821, 23.089], [-11.715, 3.601, 23.122], [-14.419, 0.722, 23.118], [-1.047, 3.56, 23.136], [-3.724, 0.743, 23.15], [-6.394, 0.815, 23.181], [-9.044, 3.682, 23.19], [-11.726, 0.737, 23.196], [-14.404, 3.572, 23.166], [-1.06, 0.71, 23.212], [-3.716, 3.577, 23.231]]}}], "notes_on_the_results": {"notes": ["in 1 of its 3 cells the two crystals have mixed, so the interface isn't abrupt: the barrier there is that of the mixed layer found, and not of the contact's own crystal and face, and the interface energy includes the heat of that reaction, as far as this thin cell and short search let it go"]}, "run_times": ["structure search with the learned potential PET-MAD, 3 runs (149 to 208 atoms): 670 to 1,117 s each on 16 vCPUs (AMD EPYC).", "r²SCAN relaxation in our DFT code, 3 runs (149 to 208 atoms): 171 to 491 s each on 16 vCPUs (AMD EPYC, Intel Xeon).", "r²SCAN single point in our DFT code (208 atoms): 1,132 s on 16 vCPUs (AMD EPYC).", "r²SCAN single point in our DFT code, 2 runs (149 to 191 atoms): 109 to 196 s each on 16 vCPUs (AMD EPYC)."]}